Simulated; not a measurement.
{"formula": "LaOS", "space_group": "Cmce", "property": "lattice thermal conductivity", "of": {"temperature_K": 300}, "method": {"name": "the phonons' Boltzmann equation with three-phonon, four-phonon and isotope scattering, and wave-like tunnelling between branches, on forces from r²SCAN", "program": "The DFT code, phono3py 4.13 and FourPhonon 1.3, with our own scripts for the force constants", "known_error": "In our test of r²SCAN near 300 K on 44 crystals that are bonded in three dimensions, it lay typically 13% above single crystals' measured values and 50% above polycrystals', and one in ten was off by a factor of 2."}, "notes": ["The conductivity is a mean over directions, for the perfect lattice as it is at 0 K, whether or not that survives to this temperature.", "The force constants were fitted to the forces in 118 randomly displaced supercells, with Born charges found by perturbation theory with r²SCAN.", "The strongest bonds set the cubic forces' share, which says little of a loosely held atom.", "The carriers' medians are weighted by the heat that each mode carries, and that of the free path needn't be the product of the other two. These medians follow whichever modes still carry the heat, so more scattering can raise them.", "Branches are counted from the lowest at each wavevector.", "The phonons' mesh has 810 wavevectors, and a listed mode's share of the heat is that of all its equivalent wavevectors together. The modes nearest Γ also stand for the longer waves that the mesh misses, so their shares, and those of the lowest frequencies, depend on the mesh.", "Tunnelling between branches is in the conductivity, and is left out of the shares of the heat and of the medians.", "The grains' walls are taken to scatter every phonon. The values by axis within one grain have the bulk crystal's tunnelling.", "Wavevectors q are in the reciprocal axes of the conventional cell.", "The remaining notes are on the crystal's structure and ground state.", "The gap in r²SCAN is typically 20 to 30% too narrow, by our tests."], "structure": {"cell": {"a": 13.27, "b": 5.95, "c": 5.945}, "sites": [["La", "8d", 0.1612, 0, 0], ["O", "8e", 0.25, 0.2442, 0.25], ["S", "8f", 0, 0.1247, 0.625]], "relaxed_in": "r²SCAN", "starting_structure": "a calculated one from the Materials Project"}, "values": {"conductivity_W_per_m_K": 5.8, "conductivity_by_axis_W_per_m_K": {"a": 3.6, "b": 6.9, "c": 6.9}, "isotopically_pure_conductivity_W_per_m_K": 5.8, "conductivity_in_100_nm_grains_W_per_m_K": 3.9, "conductivity_by_axis_within_one_100_nm_grain_W_per_m_K": {"a": 2.0, "b": 4.9, "c": 4.8}, "frequency_below_which_heat_is_carried_in_100_nm_grains_cm-1": {"50%": 80, "90%": 317}, "percent_of_heat_by_the_lowest_three_branches_in_100_nm_grains": 54, "lattice_thermal_diffusivity_mm2_per_s": 3.1, "isochoric_heat_capacity_MJ_per_m3_K": 1.86, "heat_carriers": {"median_free_path_nm": 29, "median_speed_km_per_s": 2.8, "median_lifetime_ps": 11, "percent_of_heat_capacity_that_carries_half_the_heat": 1.4}, "frequency_below_which_heat_is_carried_cm-1": {"50%": 60, "90%": 274}, "percent_of_heat_by_frequency_cm-1": {"0 to 50": 38, "50 to 100": 35, "100 to 150": 11, "150 to 200": 4, "200 to 250": 1, "250 to 300": 2, "300 to 350": 4, "over 350": 4}, "percent_of_heat_by_branch": {"1": 15, "2": 25, "3": 28, "4": 3, "5": 2, "6": 3, "7 to 36": 24}, "modes_that_carry_the_most_heat": [{"branch": 3, "at": "q = (1/5, 0, 0)", "equivalent_wavevectors": 2, "frequency_cm-1": 26, "speed_km_per_s": 5.1, "lifetime_ps": 130, "percent_of_heat": 4.0}, {"branch": 3, "at": "q = (0, 0, 1/9)", "equivalent_wavevectors": 2, "frequency_cm-1": 35, "speed_km_per_s": 5.5, "lifetime_ps": 80, "percent_of_heat": 3.9}, {"branch": 3, "at": "q = (0, 1/9, 0)", "equivalent_wavevectors": 2, "frequency_cm-1": 35, "speed_km_per_s": 5.5, "lifetime_ps": 66, "percent_of_heat": 3.1}, {"branch": 3, "at": "q = (0, 1/9, 1/9)", "equivalent_wavevectors": 4, "frequency_cm-1": 51, "speed_km_per_s": 5.5, "lifetime_ps": 35, "percent_of_heat": 2.7}, {"branch": 3, "at": "q = (1/5, 1/9, 1/9)", "equivalent_wavevectors": 8, "frequency_cm-1": 54, "speed_km_per_s": 5.0, "lifetime_ps": 17, "percent_of_heat": 1.9}, {"branch": 2, "at": "q = (0, 1/9, 1/9)", "equivalent_wavevectors": 4, "frequency_cm-1": 27, "speed_km_per_s": 3.0, "lifetime_ps": 76, "percent_of_heat": 1.7}, {"branch": 1, "at": "q = (1/5, 0, 1/9)", "equivalent_wavevectors": 4, "frequency_cm-1": 24, "speed_km_per_s": 2.9, "lifetime_ps": 76, "percent_of_heat": 1.6}, {"branch": 1, "at": "q = (1/5, 1/9, 0)", "equivalent_wavevectors": 4, "frequency_cm-1": 24, "speed_km_per_s": 3.0, "lifetime_ps": 70, "percent_of_heat": 1.6}], "heat_capacity_weighted_anharmonic_linewidth_percent_of_frequency": 2.1, "cubic_forces_at_classical_thermal_displacements_percent_of_harmonic": 16, "four_phonon_percent_of_heat_carrying_phonons_scattering": 5, "tunnelling_percent_of_conductivity": 4}, "ground_state": {"method": "r²SCAN", "program": "dft", "energy_above_hull_meV_per_atom": 0, "magnetic_order": "none"}, "notes_on_the_results": {"notes": ["The conductivity would be 5% higher without four-phonon scattering, and unchanged in the relaxation-time approximation.", "Our own correction for the longest sound waves, which phono3py's mesh samples poorly, gives 11% of the conductivity.", "Tunnelling isn't calculated again for the mean values without four-phonon scattering, with one isotope of each element and in grains, but is held at 0.26 W/(m K).", "By the fitted force constants, the lowest optical mode at Γ is 109 cm⁻¹, with 74% of its kinetic energy on S and 25% on La; and the lowest mode of the waves that double the cell, at the zone-boundary point q = (1, 0, 0), is 45 cm⁻¹, moving the atoms mostly along c, with 89% of its kinetic energy on La and 10% on O.", "A separate calculation of its harmonic spectrum, by frozen waves, found no imaginary mode at its own wavevectors.", "The remaining notes are on the crystal's structure and ground state.", "The crystal's relaxation began in space group Pbcm with 24 atoms in the primitive cell, and ended within 0.03 Å of the higher symmetry of space group Cmce."]}, "run_times": {"this_property": ["Drawing of randomly displaced supercells: 2 s on 4 vCPUs (AMD EPYC).", "r²SCAN single point, 114 runs: from 9 s (60 atoms, 4 k-points) to 36 s (60 atoms, 2×2×2 k-mesh) on 16 vCPUs, summing to 30 min.", "r²SCAN single point, 8 runs (36 atoms): from 24 s to 26 s (both of those: 9 k-points) on 4 vCPUs (AMD EPYC), summing to 3.3 min.", "r²SCAN DFPT permittivity and Born charges with their ground state (12 atoms, 64 k-points, further k-points of its own for the field's response): 28 s on 16 vCPUs (AMD EPYC).", "phono3py and FourPhonon, phonon Boltzmann transport with three-phonon scattering and randomly sampled four-phonon processes, after a fit of force constants to given forces (12 atoms, 810 three-phonon q-points): 4.9 min on 16 vCPUs (AMD EPYC).", "Together these used 9.6 vCPU-hours."]}}